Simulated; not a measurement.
{"material": "amorphous SiO₂/largely crystalline HfO₂ with an oxide layer of 50% V and 50% Y, at 3.6×10¹⁴ cations/cm²", "family": "thinner and thicker dipole layers between amorphous silica and largely crystalline hafnia", "design": {"dopant": "V", "codopant": "Y", "share": 50, "cations": 4}, "added_cations_1e14_per_cm2": {"V": 1.81, "Y": 1.81}, "method": "Learned potentials made this structure. NEP89 quenched the two films, and PET-MAD relaxed them, and then, with every mass set to 25 u, melted the middle of the stack at 5000 K, held it at 3200 K for 4.5 ps, cooled it to 1400 K in 9 ps and then to 100 K, and relaxed it. r²SCAN at 500 eV (PAW, Γ point, dipole correction) then relaxed it for up to 12 steps, towards 0.12 eV/Å. Atoms tagged 0 stayed where the potentials put them, and those tagged 2 moved as one body. The undoped stacks' and crystalline oxides' values were calculated beforehand in the DFT code, with the same PAW files. A threshold shift is the vacuum step of a blank, which is the same stack with a layer of HfO₂, less this stack's. The blank's layer has as many cations as this one. What HSE06 adds to the blank is taken from a blank with eight. No cell was tested for whether bonds still join the silica to the hafnia.", "check_against_measurements": "At this dose the method failed its check. With La, Al and Y, mean shifts from the blank were 0.165 V off, where predicting no shift gives 0.166, though the three came out in the measured order. From the stack with no layer, which wasn't the check's zero, they were 0.05 V off. The measured values were interpolated or scaled from other doses, and the other elements and quantities are unchecked at this one. No measured shift was compared for V. Measured with Y alone, in other stacks: −0.14 V for 0.1 nm of its oxide, and −0.22 V for 0.7 nm (Zheng et al., IEEE Transactions on Electron Devices, 2022).", "limits": "There is no silicon channel, gate metal or fixed charge, and the layer was put at the interface by hand. The potentials have no explicit long-range electrostatics. PET-MAD's energies favour large dipoles more than r²SCAN's do, so it probably exaggerates differences between layers. The slab's free faces can set its gap. The melt's height is fixed by an assumed volume for each oxide, which the added thickness mostly repeats.", "note": "This is one small glass. Its step scatters from glass to glass by 0.6 to 1.2 V, depending on the layer, so only the mean of many is a prediction. A state's shares are as the DFT code divides it among the atoms, and another division would give other shares.", "zero_of_the_shifts": "The blank only adds HfO₂ to HfO₂, which should shift nothing, yet its vacuum step lies 0.21 ± 0.05 V from that of the stack with no layer, for an unknown cause. So the zero of these shifts is unsure by about that much, and those from the blank were mostly more negative than the measured ones. This layer's mean shift is negative from the blank and positive from the stack with no layer, so the calculation doesn't show which way it moves a threshold.", "threshold_shift_of_all_cells_V": {"mean": -0.202, "standard_error": 0.075, "cells": 128, "mean_from_the_stack_with_no_layer": 0.011}, "r2SCAN": {"vacuum_step_hafnia_less_silica_eV": -0.418, "slab_gap_eV": 2.229, "highest_filled_state_shares": {"O": 0.95, "Si": 0.0, "Hf": 0.05, "V": 0.0, "Y": 0.0}, "lowest_empty_state_shares": {"O": 0.29, "Si": 0.01, "Hf": 0.02, "V": 0.68, "Y": 0.0}, "threshold_shift_V": -0.958, "largest_force_left_eV_per_angstrom": 0.097, "dopants": {"V": {"effective_coordination_number": 3.63, "oxygen_bond_angstrom": 1.707, "share_of_its_oxygens_on_Si": 0.38, "share_of_its_oxygens_on_Hf": 0.5}, "Y": {"effective_coordination_number": 4.28, "oxygen_bond_angstrom": 2.183, "share_of_its_oxygens_on_Si": 0.7, "share_of_its_oxygens_on_Hf": 0.5}}, "Si_O_Si_bridges": 42, "oxygens_on_one_Si": 12, "O_O_bonds": 0}, "structure_from_the_learned_potentials": {"cell_angstrom": [10.5, 10.5, 28.0], "elements": "O O O O Si O O Si O O O Si O O Si O O Si O O O O O O O O O O Si O Si O Si O O Si O Si O O O O Si O Si O O Si O O Si Si Si O O Si O O O O O Si Si O Si Si O Si Si Si O O O O O O O O O O Hf Hf Hf Hf Hf O Hf O O Hf Hf O O O O O O O O Hf O O O Hf Hf O Hf O O Hf Hf O Hf O O Hf O O O O O O Hf O O Hf Hf Hf O O Hf Hf Hf O Hf O O O O O O O O O O O V O O Y O O V Y O O", "tags": "010000101011000010001100101101100111011101101010101010001111111000110110212121212221211122121222221122121221111222212111122112112111222211111221111111111111", "positions_angstrom": [[1.927, 1.31, 7.764], [5.609, 6.315, 14.676], [3.949, 4.829, 5.993], [0.362, 1.265, 5.643], [1.901, 1.433, 6.132], [4.692, 8.739, 5.509], [4.169, 6.725, 11.923], [2.369, 4.428, 6.123], [1.462, 3.61, 12.12], [0.579, 6.617, 7.567], [0.426, 6.001, 12.188], [4.429, 6.783, 15.63], [9.398, 4.539, 7.344], [5.057, 4.369, 8.194], [8.849, 8.543, 6.189], [2.846, 0.21, 5.617], [9.234, 9.342, 11.824], [0.757, 1.27, 8.881], [10.086, 7.746, 5.468], [2.122, 8.178, 5.988], [7.446, 8.092, 10.255], [7.528, 7.627, 12.992], [7.41, 8.107, 5.556], [7.438, 3.297, 8.569], [6.082, 1.855, 11.294], [5.612, 6.641, 6.803], [4.456, 8.151, 9.807], [1.948, 7.337, 10.528], [5.364, 5.053, 6.763], [5.546, 1.123, 16.408], [5.164, 3.142, 11.479], [6.166, 9.104, 7.627], [8.04, 3.655, 7.092], [3.686, 2.922, 10.906], [0.423, 5.112, 9.687], [8.397, 7.335, 9.149], [9.86, 1.13, 8.076], [9.528, 0.315, 11.166], [2.189, 1.083, 12.13], [1.318, 2.412, 9.884], [2.357, 2.89, 5.57], [8.152, 0.664, 10.318], [7.753, 8.695, 11.754], [6.804, 4.389, 6.282], [2.156, 2.458, 11.274], [1.598, 4.3, 7.579], [3.287, 9.24, 11.971], [5.981, 8.136, 6.319], [4.35, 0.81, 13.527], [1.528, 5.65, 5.368], [3.02, 10.477, 13.032], [9.491, 1.085, 6.489], [6.487, 4.536, 9.11], [8.904, 10.156, 6.037], [3.611, 9.394, 7.815], [0.962, 7.053, 6.05], [5.279, 3.689, 12.981], [9.749, 7.215, 10.041], [7.446, 5.923, 8.961], [0.273, 0.211, 10.117], [5.992, 4.388, 10.658], [6.573, 0.461, 10.697], [3.428, 7.874, 11.084], [8.875, 8.168, 7.763], [4.966, 9.235, 8.706], [0.256, 5.11, 8.082], [3.032, 7.367, 15.155], [0.665, 4.633, 13.063], [3.306, 9.262, 6.216], [0.576, 6.455, 10.635], [5.531, 0.03, 9.54], [8.444, 2.309, 6.269], [2.528, 6.573, 22.57], [2.515, 0.288, 19.098], [2.524, 1.324, 22.572], [5.005, 7.813, 16.722], [6.026, 9.013, 22.628], [6.166, 8.164, 18.734], [4.273, 1.363, 20.618], [9.491, 7.855, 18.579], [9.526, 5.202, 21.098], [4.276, 2.617, 22.202], [0.777, 7.865, 22.2], [9.313, 4.167, 17.343], [7.775, 7.866, 22.2], [3.872, 10.037, 17.069], [0.865, 6.677, 18.353], [9.772, 2.546, 18.41], [7.775, 1.366, 20.617], [0.776, 2.615, 22.201], [0.887, 1.247, 18.426], [2.526, 9.014, 22.632], [0.567, 7.878, 16.585], [0.777, 4.087, 20.812], [0.772, 1.365, 20.616], [2.526, 3.765, 22.63], [9.524, 6.57, 22.57], [7.773, 6.616, 20.615], [4.153, 5.6, 16.816], [2.288, 9.021, 16.174], [6.024, 6.572, 22.57], [9.526, 3.761, 22.623], [7.699, 5.379, 16.978], [2.528, 10.452, 21.103], [9.605, 9.232, 17.114], [6.026, 1.324, 22.572], [6.026, 5.202, 21.099], [4.955, 3.061, 18.443], [9.394, 5.34, 18.969], [7.678, 6.828, 18.487], [4.117, 1.288, 18.267], [7.775, 9.339, 20.812], [6.026, 10.452, 21.102], [9.526, 9.01, 22.623], [6.026, 3.764, 22.627], [7.92, 1.326, 18.488], [4.274, 6.614, 20.613], [2.544, 7.916, 18.121], [0.765, 10.416, 16.907], [7.809, 7.889, 16.491], [5.961, 5.523, 18.892], [4.276, 4.087, 20.813], [4.275, 7.864, 22.2], [7.524, 2.922, 17.34], [4.748, 3.485, 15.626], [7.776, 2.617, 22.201], [5.929, 9.607, 17.089], [5.893, 4.175, 17.22], [4.276, 9.337, 20.813], [2.574, 5.556, 18.987], [5.513, 1.958, 14.62], [4.223, 6.896, 18.562], [9.527, 10.452, 21.1], [0.78, 9.338, 20.814], [2.526, 5.202, 21.1], [7.775, 4.088, 20.811], [6.004, 0.373, 18.879], [9.589, 4.044, 13.228], [2.358, 2.327, 17.498], [9.59, 0.069, 18.93], [2.287, 9.953, 14.375], [9.526, 1.32, 22.573], [0.775, 6.613, 20.616], [0.618, 5.068, 17.079], [1.44, 4.673, 14.444], [9.834, 2.504, 15.33], [7.685, 8.396, 14.813], [7.478, 2.287, 14.087], [9.059, 9.289, 14.843], [2.467, 4.159, 16.234], [7.885, 10.422, 17.09], [6.604, 9.84, 11.892], [9.155, 2.447, 13.823], [5.868, 5.87, 12.649], [9.67, 1.335, 12.465], [6.408, 9.447, 14.941]]}, "structure_after_r2SCAN": {"cell_angstrom": [10.5, 10.5, 28.0], "elements": "O O O O Si O O Si O O O Si O O Si O O Si O O O O O O O O O O Si O Si O Si O O Si O Si O O O O Si O Si O O Si O O Si Si Si O O Si O O O O O Si Si O Si Si O Si Si Si O O O O O O O O O O Hf Hf Hf Hf Hf O Hf O O Hf Hf O O O O O O O O Hf O O O Hf Hf O Hf O O Hf Hf O Hf O O Hf O O O O O O Hf O O Hf Hf Hf O O Hf Hf Hf O Hf O O O O O O O O O O O V O O Y O O V Y O O", "tags": "010000101011000010001100101101100111011101101010101010001111111000110110212121212221211122121222221122121221111222212111122112112111222211111221111111111111", "positions_angstrom": [[1.927, 1.31, 7.764], [5.375, 6.483, 14.441], [3.949, 4.829, 5.993], [0.362, 1.265, 5.643], [1.901, 1.433, 6.132], [4.692, 8.739, 5.509], [3.941, 6.751, 11.854], [2.369, 4.428, 6.123], [1.553, 3.82, 11.959], [0.579, 6.617, 7.567], [0.377, 6.116, 12.143], [4.128, 6.919, 15.324], [9.398, 4.539, 7.344], [5.057, 4.369, 8.194], [8.849, 8.543, 6.189], [2.846, 0.21, 5.617], [9.179, 9.322, 11.699], [0.757, 1.27, 8.881], [10.086, 7.746, 5.468], [2.122, 8.178, 5.988], [7.346, 8.138, 10.127], [7.375, 7.635, 12.811], [7.41, 8.107, 5.556], [7.438, 3.297, 8.569], [6.078, 1.941, 11.141], [5.612, 6.641, 6.803], [4.445, 8.149, 9.787], [1.846, 7.437, 10.381], [5.364, 5.053, 6.763], [5.247, 1.23, 16.148], [5.095, 3.177, 11.314], [6.166, 9.104, 7.627], [8.04, 3.655, 7.092], [3.654, 2.949, 10.658], [0.394, 5.15, 9.679], [8.342, 7.344, 9.104], [9.86, 1.13, 8.076], [9.506, 0.303, 11.085], [2.088, 1.221, 11.95], [1.176, 2.515, 9.806], [2.357, 2.89, 5.57], [8.148, 0.681, 10.21], [7.681, 8.725, 11.621], [6.804, 4.389, 6.282], [2.119, 2.598, 11.124], [1.598, 4.3, 7.579], [3.165, 9.344, 11.789], [5.981, 8.136, 6.319], [4.245, 0.894, 13.276], [1.528, 5.65, 5.368], [2.891, 10.591, 12.83], [9.491, 1.085, 6.489], [6.496, 4.554, 9.072], [8.904, 10.156, 6.037], [3.611, 9.394, 7.815], [0.962, 7.053, 6.05], [5.115, 3.74, 12.804], [9.651, 7.218, 10.028], [7.432, 5.928, 8.896], [0.298, 0.198, 10.089], [5.965, 4.446, 10.592], [6.568, 0.524, 10.602], [3.309, 7.937, 10.989], [8.875, 8.168, 7.763], [4.966, 9.235, 8.706], [0.256, 5.11, 8.082], [2.728, 7.485, 14.844], [0.613, 4.699, 12.928], [3.306, 9.262, 6.216], [0.516, 6.521, 10.586], [5.496, 0.07, 9.482], [8.444, 2.309, 6.269], [2.188, 6.672, 22.236], [2.168, 0.356, 18.771], [2.184, 1.423, 22.239], [4.672, 7.96, 16.416], [5.686, 9.113, 22.295], [5.826, 8.263, 18.444], [3.933, 1.463, 20.285], [9.169, 7.956, 18.284], [9.187, 5.301, 20.765], [3.936, 2.716, 21.869], [0.437, 7.965, 21.867], [8.994, 4.264, 17.031], [7.435, 7.966, 21.867], [3.562, 10.152, 16.781], [0.527, 6.79, 18.034], [9.439, 2.638, 18.097], [7.435, 1.465, 20.284], [0.436, 2.715, 21.868], [0.551, 1.327, 18.114], [2.187, 9.113, 22.299], [0.251, 7.977, 16.288], [0.438, 4.187, 20.479], [0.432, 1.464, 20.283], [2.187, 3.864, 22.297], [9.185, 6.67, 22.237], [7.433, 6.715, 20.282], [3.9, 5.742, 16.511], [1.988, 9.131, 15.901], [5.684, 6.672, 22.237], [9.186, 3.861, 22.29], [7.401, 5.492, 16.638], [2.189, 10.551, 20.77], [9.29, 9.336, 16.814], [5.686, 1.423, 22.239], [5.686, 5.302, 20.766], [4.54, 3.206, 18.075], [9.038, 5.435, 18.652], [7.36, 6.929, 18.174], [3.793, 1.385, 17.993], [7.436, 9.438, 20.479], [5.686, 10.552, 20.769], [9.187, 9.11, 22.29], [5.687, 3.863, 22.294], [7.602, 1.432, 18.164], [3.934, 6.713, 20.28], [2.224, 8.019, 17.828], [0.447, 10.509, 16.577], [7.481, 7.995, 16.248], [5.648, 5.632, 18.578], [3.936, 4.186, 20.48], [3.936, 7.964, 21.867], [7.193, 3.03, 17.034], [4.513, 3.609, 15.328], [7.437, 2.716, 21.868], [5.616, 9.725, 16.789], [5.594, 4.304, 16.918], [3.936, 9.436, 20.48], [2.245, 5.62, 18.607], [5.338, 2.083, 14.389], [3.925, 7.032, 18.244], [9.188, 10.551, 20.767], [0.44, 9.438, 20.48], [2.187, 5.301, 20.767], [7.436, 4.188, 20.478], [5.689, 0.479, 18.575], [9.558, 4.041, 12.957], [2.024, 2.393, 17.235], [9.262, 0.158, 18.599], [2.092, 10.109, 14.134], [9.186, 1.419, 22.24], [0.435, 6.712, 20.282], [0.265, 5.191, 16.786], [1.294, 4.693, 14.342], [9.645, 2.587, 15.149], [7.38, 8.474, 14.574], [7.343, 2.4, 13.844], [8.752, 9.381, 14.583], [2.217, 4.283, 16.202], [7.572, 10.541, 16.765], [6.589, 9.915, 11.801], [9.031, 2.499, 13.624], [5.693, 5.934, 12.479], [9.617, 1.317, 12.376], [6.106, 9.529, 14.648]]}, "run_times": ["melt and quench of 2 cells with the learned potential PET-MAD, 64 runs (156 atoms): 1,928 to 7,287 s each on 4 vCPUs (AMD EPYC, Intel Xeon).", "r²SCAN relaxation, 128 runs (156 atoms): 80 to 894 s each on 16 vCPUs (AMD EPYC, Intel Xeon).", "HSE06 single point, 4 runs (156 atoms): 507 to 569 s each on 16 vCPUs (AMD EPYC)."]}